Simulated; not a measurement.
{"formula": "Ag2CoCr2S6", "space_group": "C2/m", "property": "band gap", "method": {"name": "HSE06, without phonons or spin–orbit coupling", "program": "dft", "known_error": "In our tests HSE06 and r²SCAN disagreed on which magnets are half-metals, as on Co₂MnSi and Co₂FeSi, and we have no test of one spin's gap against measurement."}, "notes": ["HSE06 exaggerates a metal's splitting of the spins, and can make a half-metal of one that really has no such gap, or no moments.", "The calculation keeps the crystal's symmetry, so it could miss a gap that needs orbitals or charges to order, or atoms to pair.", "The remaining notes are on the crystal's structure and ground state.", "r²SCAN can give a metal moments that are too large, or that the real one lacks, and can choose the wrong order."], "caution": "The crystal's structure or ground state is in some doubt; see the notes after the results.", "structure": {"cell": {"a": 5.973, "b": 9.988, "c": 7.274, "beta": 100.34}, "sites": [["Ag", "4g", 0, 0.1558, 0], ["Co", "2c", 0, 0, 0.5], ["Cr", "4h", 0, 0.3483, 0.5], ["S", "4i", 0.3507, 0, 0.6891], ["S", "8j", 0.1223, 0.163, 0.3278]], "relaxed_in": "r²SCAN", "starting_structure": "a calculated one from the Alexandria database"}, "values": {"band_gap_eV": 0.0, "gap_of_one_spin_eV": 2.26}, "ground_state": {"method": "r²SCAN", "program": "dft", "energy_above_hull_meV_per_atom": 68, "band_gap_eV": 0.0, "magnetic_order": "ferromagnetic", "kind_of_order_is_decided_in_this_method": false}, "notes_on_the_results": {"notes": ["The bands touch, cross or nearly do, so any gap is under 0.05 eV.", "The band edges aren't followed once the gap has closed, so how far the bands overlap or have crossed is unknown.", "It is a half-metal in HSE06: the minority spin has a gap of 2.26 eV, with the Fermi level about 0.2 eV above the gap's lower edge.", "In r²SCAN it is a half-metal too.", "The remaining notes are on the crystal's structure and ground state.", "The magnetic order is undecided, since the lowest states are too close to rank with confidence.", "The ground state's bands, in r²SCAN, touch or overlap only slightly, and that functional can close a real gap."]}, "run_times": {"this_property": ["HSE06 single point with band energies, 2 runs (11 atoms, 81 k-points, spin-polarised): 83 s (bands at 1 k-point) and 86 s (bands at 9 k-points) on 16 vCPUs (AMD EPYC).", "PBEsol+U single point, 6 runs (11 atoms, 12 k-points, spin-polarised): 5 to 10 s each on 4 vCPUs (AMD EPYC), summing to 44 s.", "PBEsol+U search for the lowest filling of the orbitals (11 atoms, 12 k-points, spin-polarised, light settings): 19 s on 4 vCPUs (AMD EPYC).", "HSE06 single point with band energies (11 atoms, 81 k-points, bands at 9 k-points, spin-polarised): 8.2 min on 16 vCPUs (AMD EPYC).", "Together these used 3.0 vCPU-hours."]}}